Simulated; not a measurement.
{"reaction": "TiCp(OMe)3 + H2O → Ti(OH)(OMe)3 + CpH", "what": "Exchange of Cp in (cyclopentadienyl)trimethoxotitanium with H2O, in the gas", "ligands": {"Cp": "cyclopentadienyl", "OMe": "methoxo", "OH": "hydroxo"}, "about": "Each species is calculated as one uncharged molecule in vacuum, in its lowest form found, whatever its form in a real solid, liquid or vapour. Molecules are chosen to fill series, and some have never been made.", "series": ["Exchange of X in Ti(OMe)3X with H2O, in the gas", "Exchange of Cp in TiCp(OMe)3 with a co-reactant, in the gas"], "method": {"program": "The DFT code, in Gaussian basis sets, with all electrons and scalar relativity (X2C).", "structures": "Shapes, conformers and spins were searched with the learned potential OrbMol-v2. The lowest few of each spin were then relaxed in PBE0-D3(BJ), which also gave the harmonic vibrations. That used x2c-TZVPPall on C and H, and the energies' basis on other atoms.", "energies": "Single points on those structures, each with a search for lower electronic states, in x2c-TZVPPall (quadruple zeta from K on) with added diffuse functions, and with no counterpoise correction. Open shells are unrestricted, and so is a singlet where that lowers it. Each species has the spin that is lowest in ωB97M-V, which is the main method. ωB97M(2) is a double hybrid.", "CCSD(T)": "On restricted Hartree–Fock orbitals, in x2c-TZVPPall, plus MP2's change on going to x2c-QZVPPall with added diffuse functions. Hf to Hg instead have cc-pwCVTZ-PP and cc-pwCVQZ-PP, with core potentials. The valence is correlated, with any shells just under it, and the rest is frozen. It isn't extrapolated to a complete basis.", "thermal_terms": "An ideal gas at 1 bar, of rigid rotors with PBE0-D3(BJ)'s unscaled harmonic vibrations. The entropy of modes under about 100 cm⁻¹ is damped by Grimme's formula. Only one conformer counts, so entropies and free energies of floppy molecules are rough. All the methods share these terms, and the spin–orbit shift.", "charges_and_bond_orders": "Intrinsic charges and spin populations come from the DFT code's own form of intrinsic atomic orbitals, and bond orders are Wiberg–Mayer indices in similar orbitals.", "spin_orbit_coupling": "Only degenerate radicals' first-order lowering is counted, from their PBE0 orbitals, or for a free atom from the DFT code's built-in PBE atom."}, "check_against_measurements": "This reaction counts as unchecked, as the check had too few cases like it. On 30 measured exchange enthalpies (nearly all the mean, per ligand, of replacing all of a centre's halides, methyls or hydrides with HF or water), ωB97M-V is off by a mean of 5 kJ/mol (11%), and passes the marks that were set beforehand.", "check_of_the_search": "Of 139 random reactions that were searched again, with 2.5 times the effort and other random starts, 0 of 263 species and 2 of 32 saddles came out over 4 kJ/mol lower. The largest fall in a barrier was 41 kJ/mol (13%). The reaction enthalpies moved by a mean of 0.1 kJ/mol (0.04%). That leaves out 1 whose repeat hadn't ended.", "products_less_reactants": {"enthalpy_at_298_K_kJ_per_mol": {"ωB97M-V": 7.6, "PBE0-D3(BJ)": 11.9, "r²SCAN-D4": 8.7, "ωB97M(2)": 19.9, "CCSD(T)": 18.3}, "agreement": "The 5 values agree on its sign. They span 12 kJ/mol, or 162% of ωB97M-V's.", "its_parts_kJ_per_mol": {"ωB97M-V electronic energy": 11.2, "spin–orbit shift": 0.0, "PBE0-D3(BJ) zero-point energy": -2.9, "heating to 298 K": -0.7}, "PBE0-D3(BJ)_entropy_at_298_K_J_per_mol_K": 56, "ωB97M-V_Gibbs_energy_at_1_bar_kJ_per_mol": {"298 K": -9, "500 K": -19, "700 K": -28}, "D3(BJ)_dispersion's_part_of_PBE0's_value_kJ_per_mol": 17.7}, "barrier": {"path": "One step, in the reactant's spin, in which one molecule of the co-reactant binds to the centre, and passes a hydrogen to the leaving ligand's donor atom. No other mechanism was searched, and one may be faster. Any complex of the two reactants isn't calculated here. Where a Lewis acid meets a base such as NH3 or H2O, the barrier from their complex can be higher by 100 kJ/mol or more.", "search": "It's the lowest found in 40 tries with the learned potential OrbMol-v2, refined in PBE0-D3(BJ). Only the potential's own saddle, which lies close by, was followed downhill to both sides.", "check_against_measurements": "This kind of step is unchecked, as the check had no such case. A check on 9 measured activation energies (of β-hydride elimination from alkyls of B, Al and Ga, and of the decay of SiH4, Si2H6 and GeH4) missed its marks, as only 5 gave a saddle in PBE0. With ωB97M-V added for such saddles, 9 of the same cases give one, and ωB97M-V is off by a mean of 10 kJ/mol (6.3%), and most on Si2H6, whose saddle lies under its products. Its changes between like molecules are 83% off, and too few are clear for a verdict.", "from_the_separate_reactants_to_the_saddle_without_tunnelling": {"enthalpy_at_298_K_kJ_per_mol": {"ωB97M-V": 82.2, "PBE0-D3(BJ)": 73.1, "r²SCAN-D4": 57.7, "ωB97M(2)": 88.3, "CCSD(T)": 87.8}, "agreement": "The 5 values agree on its sign. They span 31 kJ/mol, or 37% of ωB97M-V's.", "its_parts_kJ_per_mol": {"ωB97M-V electronic energy": 92.7, "spin–orbit shift": 0.0, "PBE0-D3(BJ) zero-point energy": -5.3, "heating to 298 K": -5.1}, "PBE0-D3(BJ)_entropy_at_298_K_J_per_mol_K": -155, "ωB97M-V_Gibbs_energy_at_1_bar_kJ_per_mol": {"298 K": 129, "500 K": 160, "700 K": 191}, "D3(BJ)_dispersion's_part_of_PBE0's_value_kJ_per_mol": -8.1}, "saddle_in_PBE0-D3(BJ)": {"imaginary_wavenumber_cm⁻¹": 962, "breaking": [{"bond": "O–H", "length_Å": 1.337, "order": 0.33}, {"bond": "Ti–C", "length_Å": 3.647, "order": 0.04}], "forming": [{"bond": "C–H", "length_Å": 1.308, "order": 0.45}, {"bond": "Ti–O", "length_Å": 1.955, "order": 0.58}], "moving_hydrogen's_intrinsic_charge_e": 0.32, "centre's_intrinsic_charge_e": 1.52, "atoms_Å": "Ti 0.000 0.000 0.000; C -3.615 0.109 0.470; C -3.032 -1.035 -0.177; C -2.279 -0.587 -1.241; C -2.476 0.838 -1.368; C -3.328 1.245 -0.376; H -4.443 0.056 1.166; H -3.085 -2.052 0.183; H -1.724 -1.215 -1.925; H -2.040 1.469 -2.129; H -3.646 2.260 -0.184; C 0.397 0.469 -3.058; O 0.489 0.129 -1.721; H -0.521 0.067 -3.504; H 1.248 0.058 -3.608; H 0.392 1.557 -3.193; C 2.275 1.857 0.246; O 1.095 1.260 0.692; H 2.247 2.932 0.452; H 2.413 1.709 -0.830; H 3.138 1.431 0.767; C 0.818 -2.229 1.711; O 0.606 -1.611 0.476; H 1.778 -1.919 2.136; H 0.024 -1.975 2.421; H 0.835 -3.314 1.573; O -1.221 0.316 1.494; H -2.514 0.257 1.161; H -1.001 1.108 1.989"}}, "rates": {"method": "Transition-state theory for this one path, with no tunnelling or recrossing, for a free precursor molecule in 100 Pa of the co-reactant. It's capped where the step or its reverse would outrun the collisions of hard spheres 5 Å across. Where the two bind by over about 90 kJ/mol, most of the precursor can be held as their complex, and reacts more slowly than this. It's the forward rate alone, in the high-pressure limit, so a small molecule at a reactor's pressure can be far slower, and a surface far faster. The rates aren't checked against measurements, and an error of 10 kJ/mol changes one 8-fold at 300 °C. The methods share their entropies, whose error can be tenfold too, and isn't in the spread.", "200 °C": {"log10_of_the_rate_per_s": {"ωB97M-V": -7.2, "PBE0-D3(BJ)": -6.2, "r²SCAN-D4": -4.5, "ωB97M(2)": -7.9, "CCSD(T)": -7.9}, "spread_across_methods_in_powers_of_ten": 3.4, "in_ωB97M-V": {"set_by": "the saddle", "ΔH_kJ_per_mol": 83, "log10_of_the_prefactor_of_exp(−ΔH/RT)_per_s": 1.9}}, "300 °C": {"log10_of_the_rate_per_s": {"ωB97M-V": -5.6, "PBE0-D3(BJ)": -4.7, "r²SCAN-D4": -3.3, "ωB97M(2)": -6.1, "CCSD(T)": -6.1}, "spread_across_methods_in_powers_of_ten": 2.8, "in_ωB97M-V": {"set_by": "the saddle", "ΔH_kJ_per_mol": 83, "log10_of_the_prefactor_of_exp(−ΔH/RT)_per_s": 2.0}}, "400 °C": {"log10_of_the_rate_per_s": {"ωB97M-V": -4.4, "PBE0-D3(BJ)": -3.7, "r²SCAN-D4": -2.5, "ωB97M(2)": -4.8, "CCSD(T)": -4.8}, "spread_across_methods_in_powers_of_ten": 2.4, "in_ωB97M-V": {"set_by": "the saddle", "ΔH_kJ_per_mol": 84, "log10_of_the_prefactor_of_exp(−ΔH/RT)_per_s": 2.2}}}, "species": [{"species": "TiCp(OMe)3", "name": "(cyclopentadienyl)trimethoxotitanium", "formula": "C8H14O3Ti", "spin": "singlet", "starts_relaxed": {"by the learned potential": 32, "by DFT, until clearly higher": 3}, "in_PBE0-D3(BJ)": {"bonds_to_the_centre": [{"ligand": "Cp", "count": 1, "binds": "by 5 of its 5 possible donor atoms", "distances_Å": {"Ti–C": [2.373, 2.377, 2.378, 2.394, 2.395]}, "sum_of_those_bonds'_orders": 1.08, "ligand's_intrinsic_charge_e": -0.35}, {"ligand": "OMe", "count": 2, "distances_Å": {"Ti–O": 1.797}, "bond_order": 0.99, "relaxed_force_constant_N_per_m": 343, "ligand's_intrinsic_charge_e": -0.34}, {"ligand": "OMe", "count": 1, "distances_Å": {"Ti–O": 1.812}, "bond_order": 0.95, "relaxed_force_constant_N_per_m": 296, "ligand's_intrinsic_charge_e": -0.37}], "angles_degrees": {"Cp–Ti–O": [114, 115], "O–Ti–O": [103, 104, 106]}, "centre's_charge_e": {"intrinsic": 1.43, "Bader": 2.19}, "dipole_moment_D": 1.84, "highest_filled_level_eV": -6.84, "orbital_gap_eV": 6.23, "zero_point_energy_kJ_per_mol": 551.2, "entropy_at_298_K_J_per_mol_K": 526, "strongest_harmonic_infrared_bands_[cm⁻¹,km/mol]": [[828, 175], [1164, 228], [1189, 263], [1200, 642], [2984, 276]], "atoms_Å": "Ti 0.000 0.000 0.000; C -1.685 -0.288 1.652; C -1.813 -1.350 0.737; C -2.171 -0.810 -0.513; C -2.291 0.590 -0.363; C -1.992 0.911 0.969; H -1.383 -0.371 2.685; H -1.613 -2.390 0.940; H -2.302 -1.366 -1.429; H -2.526 1.293 -1.147; H -1.959 1.905 1.388; C -0.161 0.617 -3.009; O 0.304 0.386 -1.728; H 0.024 1.656 -3.305; H -1.239 0.426 -3.092; H 0.353 -0.037 -3.722; C 0.858 2.223 1.946; O 0.867 1.266 0.948; H 0.134 1.983 2.735; H 0.606 3.210 1.541; H 1.848 2.292 2.409; C 1.429 -2.254 1.358; O 1.006 -1.479 0.290; H 2.120 -3.027 1.005; H 1.951 -1.648 2.109; H 0.588 -2.756 1.855"}}, {"species": "H2O", "name": "water", "formula": "H2O", "smiles": "O", "spin": "singlet"}, {"species": "Ti(OH)(OMe)3", "name": "hydroxotrimethoxotitanium", "formula": "C3H10O4Ti", "spin": "singlet", "starts_relaxed": {"by the learned potential": 32, "by DFT, until clearly higher": 3}, "in_PBE0-D3(BJ)": {"bonds_to_the_centre": [{"ligand": "OH", "count": 1, "distances_Å": {"Ti–O": 1.821}, "bond_order": 0.93, "relaxed_force_constant_N_per_m": 337, "ligand's_intrinsic_charge_e": -0.43}, {"ligand": "OMe", "count": 3, "distances_Å": {"Ti–O": 1.783}, "bond_order": 0.99, "relaxed_force_constant_N_per_m": 360, "ligand's_intrinsic_charge_e": -0.36}], "angles_degrees": {"O–Ti–O": [107, 108, 110, 111]}, "centre's_charge_e": {"intrinsic": 1.52, "Bader": 2.33}, "dipole_moment_D": 2.09, "highest_filled_level_eV": -7.87, "orbital_gap_eV": 7.12, "zero_point_energy_kJ_per_mol": 361.2, "entropy_at_298_K_J_per_mol_K": 497, "strongest_harmonic_infrared_bands_[cm⁻¹,km/mol]": [[657, 218], [742, 224], [1170, 304], [1192, 858], [3009, 273]], "atoms_Å": "Ti 0.000 0.000 0.000; O -0.150 -1.052 -1.479; H -0.060 -0.801 -2.397; C 0.502 -1.465 2.628; O -0.085 -1.054 1.435; H -0.152 -1.228 3.473; H 1.467 -0.973 2.787; H 0.664 -2.547 2.612; C -2.521 1.631 0.597; O -1.314 1.206 0.052; H -2.763 1.072 1.507; H -2.465 2.694 0.848; H -3.333 1.490 -0.123; C 2.112 2.179 0.011; O 1.534 0.913 -0.013; H 1.347 2.963 0.016; H 2.733 2.294 0.904; H 2.749 2.319 -0.868"}}, {"species": "CpH", "name": "cyclopentadiene", "formula": "C5H6", "smiles": "C1=CCC=C1", "spin": "singlet"}], "run_times": ["search over shapes, conformers and spins, with the learned potential OrbMol-v2, 4 runs (3 to 26 atoms): 13 to 173 s each on 4 vCPUs (AMD EPYC, Intel Xeon).", "PBE0-D3(BJ) relaxations and vibrations, in the DFT code (26 atoms): 368 s on 16 vCPUs (AMD EPYC).", "single points in four functionals, with PBE0's charges and bond orders, in the DFT code, 2 runs (26 to 29 atoms): 86 to 202 s each on 16 vCPUs (AMD EPYC).", "PBE0-D3(BJ) relaxations and vibrations, in the DFT code, 2 runs (3 to 11 atoms): 7 to 23 s each on 4 vCPUs (AMD EPYC).", "single points in four functionals, with PBE0's charges and bond orders, in the DFT code, 2 runs (3 to 11 atoms): 13 to 40 s each on 4 vCPUs (AMD EPYC).", "PBE0-D3(BJ) relaxations and vibrations, in the DFT code (18 atoms): 399 s on 8 vCPUs (AMD EPYC).", "single points in four functionals, with PBE0's charges and bond orders, in the DFT code (18 atoms): 111 s on 8 vCPUs (AMD EPYC).", "CCSD(T) in a triple-zeta basis, and MP2 in a quadruple-zeta one, in the DFT code, 2 runs (26 to 29 atoms): 46 to 74 s each on one H200.", "CCSD(T) in a triple-zeta basis, and MP2 in a quadruple-zeta one, in the DFT code (3 atoms): 3 s on 4 vCPUs (AMD EPYC).", "CCSD(T) in a triple-zeta basis, and MP2 in a quadruple-zeta one, in the DFT code (18 atoms): 495 s on 16 vCPUs (AMD EPYC).", "CCSD(T) in a triple-zeta basis, and MP2 in a quadruple-zeta one, in the DFT code (11 atoms): 24 s on 8 vCPUs (AMD EPYC).", "search for the saddle point, with the learned potential OrbMol-v2 (29 atoms): 1,522 s on 4 vCPUs (AMD EPYC).", "PBE0-D3(BJ) saddle search and vibrations, in the DFT code (29 atoms): 320 s on 16 vCPUs (AMD EPYC)."]}